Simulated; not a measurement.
{"material": "amorphous SiO₂/largely crystalline HfO₂ with an oxide layer of 75% Ho and 25% Ti", "family": "dipole layers between amorphous silica and largely crystalline hafnia", "design": {"dopant": "Ti", "codopant": "Ho", "share": 75}, "added_cations_1e14_per_cm2": {"Ho": 5.44, "Ti": 1.81}, "method": "Learned potentials made this structure. NEP89 quenched the two films, and PET-MAD relaxed them, and then, with every mass set to 25 u, melted the middle of the stack at 5000 K, held it at 3200 K for 4.5 ps, cooled it to 1400 K in 9 ps and then to 100 K, and relaxed it. r²SCAN in our DFT code at 500 eV (PAW, Γ point, dipole correction) then relaxed it for up to 12 steps, towards 0.12 eV/Å. Atoms tagged 0 stayed where the potentials put them, and those tagged 2 moved as one body. The undoped stacks' and crystalline oxides' values were calculated beforehand in our DFT code, with the same PAW files. A threshold shift is the vacuum step of a blank, which is the same stack with a layer of HfO₂, less this stack's. The learned potential is poor for open 4f shells, so it melted Y in place of Ho, and only the DFT relaxation tells the two apart. There Ho is trivalent, with its 4f electrons held in the core, so their levels are left out of the gap.", "check_against_measurements": "This method missed its check: for six elements, differences between mean shifts were 0.32 V off, where 0.25 was allowed and predicting no change gives 0.44. That supports a large change's direction, and not its size. The other quantities are unchecked. No measured shift was compared for Ho. Measured with Ti alone, in other stacks: about +0.25 V for 1 nm of its oxide (Maeng et al., Applied Physics Letters 96, 082905, 2010).", "limits": "There is no silicon channel, gate metal or fixed charge, and the layer was put at the interface by hand. The potentials have no explicit long-range electrostatics. PET-MAD's energies favour large dipoles more than r²SCAN's do, so it probably exaggerates differences between layers. The slab's free faces can set its gap. The melt's height is fixed by an assumed volume for each oxide, which the added thickness mostly repeats.", "note": "This is one small glass. Its step scatters from glass to glass by 0.6 to 1.2 V, depending on the layer, so only the mean of many is a prediction. A state's shares are as our DFT code divides it among the atoms, and another division would give other shares.", "caution": "Some of these results are doubtful; see the notes after them.", "zero_of_the_shifts": "The blank only adds HfO₂ to HfO₂, which should shift nothing, yet its vacuum step lies 0.26 ± 0.05 V from that of the stack with no layer, for an unknown cause. So the zero of these shifts is unsure by about that much, and those from the blank were mostly more negative than the measured ones. This layer's mean shift is negative from the blank and positive from the stack with no layer, so the calculation doesn't show which way it moves a threshold.", "threshold_shift_of_all_cells_V": {"mean": -0.199, "standard_error": 0.074, "cells": 127, "mean_from_the_stack_with_no_layer": 0.061}, "r2SCAN": {"vacuum_step_hafnia_less_silica_eV": -0.705, "slab_gap_eV": 3.845, "highest_filled_state_shares": {"O": 0.96, "Si": 0.02, "Hf": 0.01, "Ho": 0.01, "Ti": 0.0}, "lowest_empty_state_shares": {"O": 0.24, "Si": 0.01, "Hf": 0.05, "Ho": 0.03, "Ti": 0.68}, "threshold_shift_V": -0.879, "largest_force_left_eV_per_angstrom": 0.1, "dopants": {"Ho": {"effective_coordination_number": 5.35, "oxygen_bond_angstrom": 2.272, "share_of_its_oxygens_on_Si": 0.52, "share_of_its_oxygens_on_Hf": 0.56}, "Ti": {"effective_coordination_number": 4.08, "oxygen_bond_angstrom": 1.865, "share_of_its_oxygens_on_Si": 0.11, "share_of_its_oxygens_on_Hf": 0.67}}, "Si_O_Si_bridges": 41, "oxygens_on_one_Si": 14, "O_O_bonds": 0}, "structure_from_the_learned_potentials": {"cell_angstrom": [10.5, 10.5, 29.0], "elements": "O O Si O O O O Si O O O Si O O O Si O Si Si O O O O O O O Si O Si Si O O O Si O O Si O Si O Si O O O O Si O O Si O Si O O O O Si O O Si O O Si Si O O Si Si O Si Si O O O Hf O Hf O Hf Hf Hf Hf Hf O O O O O Hf O O O O O O O Hf O Hf O Hf O Hf O O Hf O Hf O Hf O O O Hf O O O O Hf O O O O O Hf O Hf Hf O O O Hf O Hf O O O O Hf O Hf O O O O O Ho O O O Ho O O Ti O O Ti O O O O Ho O Ho Ho Ho", "tags": "011101100111100111110100110110010101000001100110000011000111101100001101111222121222221211121211222122211122121111222122121211211211111122222121111111111111111111111", "positions_angstrom": [[8.967, 6.445, 8.18], [9.896, 10.354, 13.266], [1.837, 3.958, 12.094], [4.997, 6.816, 9.699], [9.405, 0.626, 8.066], [8.449, 5.819, 12.44], [9.291, 4.863, 10.271], [9.169, 3.607, 6.311], [5.308, 5.463, 5.352], [8.29, 6.967, 17.789], [6.249, 7.356, 12.031], [7.845, 7.163, 11.746], [3.615, 7.952, 11.626], [7.286, 8.563, 7.943], [1.901, 3.538, 7.593], [10.05, 9.526, 11.898], [9.507, 0.279, 10.886], [2.065, 4.359, 9.002], [8.881, 10.473, 9.401], [2.752, 9.66, 9.763], [4.008, 9.13, 7.432], [3.664, 4.692, 9.117], [6.119, 5.39, 7.785], [0.86, 5.498, 8.853], [5.496, 9.302, 10.418], [6.245, 2.787, 16.261], [3.455, 10.267, 8.428], [7.739, 2.409, 14.359], [2.622, 9.255, 11.334], [6.698, 5.622, 6.233], [3.082, 10.198, 5.271], [3.194, 10.288, 12.431], [2.336, 0.606, 7.604], [7.399, 8.963, 15.08], [7.866, 4.524, 5.886], [8.89, 8.397, 11.984], [9.377, 0.523, 6.439], [7.292, 7.122, 5.877], [1.704, 3.716, 5.99], [3.676, 7.601, 5.137], [1.979, 0.696, 6.009], [1.02, 8.969, 11.552], [4.828, 6.434, 14.069], [3.804, 6.419, 7.317], [4.608, 0.813, 8.951], [4.167, 5.0, 13.849], [7.326, 0.389, 9.532], [8.884, 2.026, 5.987], [8.414, 7.812, 8.854], [9.402, 3.874, 7.896], [4.685, 5.792, 8.508], [0.396, 0.261, 5.862], [1.839, 3.638, 10.46], [5.101, 7.396, 18.453], [2.661, 4.949, 5.427], [9.754, 5.168, 8.801], [0.123, 4.007, 5.629], [0.407, 4.709, 12.39], [6.645, 3.523, 14.865], [5.399, 3.745, 13.729], [7.728, 7.168, 10.138], [7.172, 8.71, 6.31], [9.358, 4.564, 11.844], [5.838, 1.276, 11.402], [8.358, 9.813, 5.94], [4.127, 9.036, 5.816], [3.829, 6.07, 5.734], [2.122, 2.226, 5.433], [5.119, 7.812, 10.951], [5.776, 0.353, 10.063], [5.762, 9.239, 5.644], [9.454, 8.945, 9.262], [2.051, 2.638, 12.977], [7.137, 3.189, 18.377], [8.714, 8.003, 14.798], [3.72, 9.46, 22.328], [0.218, 5.579, 23.808], [1.967, 1.624, 23.432], [10.254, 9.468, 15.147], [7.215, 4.216, 22.338], [5.428, 0.642, 19.797], [1.968, 6.876, 23.436], [8.958, 5.626, 21.857], [7.22, 8.024, 23.863], [8.955, 0.376, 21.845], [0.217, 8.022, 23.859], [2.073, 7.475, 18.032], [0.217, 4.213, 22.334], [8.947, 9.518, 18.385], [10.394, 6.813, 19.677], [8.68, 4.513, 18.066], [5.47, 8.346, 22.048], [3.73, 9.945, 16.331], [1.966, 5.625, 21.853], [5.353, 2.11, 18.38], [0.324, 8.43, 18.673], [7.215, 2.771, 23.861], [7.217, 9.462, 22.329], [8.964, 3.1, 22.045], [8.677, 5.913, 19.53], [8.966, 8.346, 22.044], [0.216, 9.461, 22.33], [7.212, 0.329, 23.803], [0.117, 1.741, 19.638], [7.101, 8.527, 18.432], [7.08, 9.791, 20.159], [8.963, 1.626, 23.431], [5.466, 3.1, 22.047], [8.942, 0.64, 19.644], [5.469, 5.628, 21.855], [5.584, 10.094, 18.037], [3.47, 4.604, 15.245], [4.828, 1.134, 16.499], [3.263, 2.22, 16.806], [3.719, 0.326, 23.801], [1.969, 3.097, 22.042], [0.218, 2.769, 23.854], [5.458, 5.841, 19.779], [5.464, 0.377, 21.843], [3.718, 8.021, 23.859], [7.288, 1.836, 19.927], [1.968, 8.346, 22.044], [6.556, 8.258, 16.315], [5.469, 6.875, 23.441], [9.792, 3.418, 15.799], [3.613, 8.846, 18.008], [5.465, 1.622, 23.432], [5.408, 4.715, 18.043], [3.835, 9.694, 20.058], [0.209, 0.329, 23.801], [3.623, 3.437, 18.555], [1.826, 9.956, 18.292], [1.765, 0.706, 19.82], [0.197, 9.721, 20.276], [3.605, 7.516, 16.113], [4.77, 0.935, 14.513], [7.214, 5.579, 23.819], [8.966, 6.877, 23.44], [3.714, 2.769, 23.861], [3.718, 4.213, 22.335], [1.964, 0.374, 21.849], [8.482, 1.731, 17.711], [3.717, 5.579, 23.81], [1.956, 4.14, 17.939], [6.328, 9.287, 13.938], [5.357, 6.249, 16.286], [1.57, 8.562, 14.689], [7.15, 5.003, 15.318], [3.899, 4.607, 20.213], [4.063, 1.784, 12.788], [3.21, 4.832, 12.502], [0.103, 0.832, 15.866], [9.06, 1.771, 15.96], [3.407, 1.846, 19.819], [8.223, 10.361, 15.485], [1.716, 7.266, 16.097], [0.853, 5.739, 15.689], [8.766, 3.1, 12.029], [7.123, 7.127, 19.993], [7.075, 4.5, 20.118], [9.137, 5.732, 16.113], [0.063, 8.125, 16.669], [4.111, 9.014, 14.354], [7.958, 1.279, 12.554], [1.596, 3.558, 15.956]]}, "structure_after_r2SCAN": {"cell_angstrom": [10.5, 10.5, 29.0], "elements": "O O Si O O O O Si O O O Si O O O Si O Si Si O O O O O O O Si O Si Si O O O Si O O Si O Si O Si O O O O Si O O Si O Si O O O O Si O O Si O O Si Si O O Si Si O Si Si O O O Hf O Hf O Hf Hf Hf Hf Hf O O O O O Hf O O O O O O O Hf O Hf O Hf O Hf O O Hf O Hf O Hf O O O Hf O O O O Hf O O O O O Hf O Hf Hf O O O Hf O Hf O O O O Hf O Hf O O O O O Ho O O O Ho O O Ti O O Ti O O O O Ho O Ho Ho Ho", "tags": "011101100111100111110100110110010101000001100110000011000111101100001101111222121222221211121211222122211122121111222122121211211211111122222121111111111111111111111", "positions_angstrom": [[8.967, 6.445, 8.18], [9.543, 10.482, 13.267], [1.656, 4.056, 12.022], [4.929, 6.831, 9.71], [9.405, 0.626, 8.066], [8.292, 5.82, 12.42], [9.23, 4.827, 10.254], [9.169, 3.607, 6.311], [5.308, 5.463, 5.352], [6.933, 7.237, 17.648], [6.128, 7.332, 12.031], [7.725, 7.186, 11.743], [3.46, 8.028, 11.561], [7.286, 8.563, 7.943], [1.901, 3.538, 7.593], [9.866, 9.613, 11.937], [9.369, 0.323, 10.888], [2.059, 4.363, 8.991], [8.82, 10.489, 9.393], [2.662, 9.714, 9.739], [4.008, 9.13, 7.432], [3.664, 4.674, 9.106], [6.119, 5.39, 7.785], [0.86, 5.498, 8.853], [5.434, 9.31, 10.422], [5.471, 3.154, 16.248], [3.455, 10.267, 8.428], [7.056, 2.779, 14.326], [2.462, 9.319, 11.302], [6.698, 5.622, 6.233], [3.082, 10.198, 5.271], [2.952, 10.385, 12.413], [2.336, 0.606, 7.604], [6.553, 9.322, 14.839], [7.866, 4.524, 5.886], [8.769, 8.412, 12.051], [9.377, 0.523, 6.439], [7.292, 7.122, 5.877], [1.704, 3.716, 5.99], [3.676, 7.601, 5.137], [1.979, 0.696, 6.009], [0.856, 9.076, 11.59], [4.238, 6.78, 14.117], [3.804, 6.419, 7.317], [4.608, 0.813, 8.951], [3.577, 5.344, 13.815], [7.254, 0.379, 9.451], [8.884, 2.026, 5.987], [8.414, 7.812, 8.854], [9.402, 3.874, 7.896], [4.685, 5.792, 8.508], [0.396, 0.261, 5.862], [1.744, 3.647, 10.42], [4.145, 7.878, 18.419], [2.661, 4.949, 5.427], [9.754, 5.168, 8.801], [0.123, 4.007, 5.629], [0.194, 4.658, 12.411], [5.968, 3.873, 14.865], [4.759, 4.066, 13.734], [7.692, 7.195, 10.136], [7.172, 8.71, 6.31], [9.166, 4.546, 11.838], [5.77, 1.29, 11.409], [8.358, 9.813, 5.94], [4.127, 9.036, 5.816], [3.829, 6.07, 5.734], [2.122, 2.226, 5.433], [4.992, 7.847, 10.975], [5.749, 0.354, 10.073], [5.762, 9.239, 5.644], [9.426, 8.961, 9.277], [2.006, 2.772, 12.899], [6.199, 3.599, 18.336], [7.832, 8.294, 14.805], [2.659, 9.927, 22.28], [-0.843, 6.046, 23.76], [0.906, 2.091, 23.384], [9.403, 9.706, 15.184], [6.154, 4.683, 22.29], [4.416, 1.114, 19.767], [0.907, 7.343, 23.388], [7.897, 6.093, 21.809], [6.159, 8.491, 23.815], [7.895, 0.842, 21.797], [-0.843, 8.489, 23.811], [1.158, 7.896, 18.032], [-0.844, 4.68, 22.286], [7.948, 9.856, 18.29], [9.316, 7.224, 19.532], [7.774, 4.898, 18.1], [4.41, 8.813, 22.0], [2.786, 10.376, 16.28], [0.906, 6.092, 21.805], [4.386, 2.573, 18.35], [-0.614, 8.838, 18.615], [6.154, 3.238, 23.813], [6.156, 9.929, 22.281], [7.903, 3.567, 21.997], [7.596, 6.344, 19.509], [7.906, 8.813, 21.996], [-0.845, 9.928, 22.282], [6.151, 0.796, 23.755], [-0.909, 2.168, 19.617], [6.067, 8.978, 18.398], [6.064, 10.239, 20.109], [7.902, 2.092, 23.383], [4.405, 3.566, 21.999], [7.942, 1.028, 19.587], [4.408, 6.095, 21.807], [4.606, 10.554, 18.015], [2.691, 5.0, 15.106], [3.948, 1.534, 16.489], [2.398, 2.668, 16.669], [2.658, 0.793, 23.754], [0.908, 3.563, 21.994], [-0.843, 3.236, 23.806], [4.435, 6.295, 19.73], [4.404, 0.843, 21.795], [2.657, 8.488, 23.811], [6.309, 2.267, 19.887], [0.907, 8.813, 21.996], [5.54, 8.902, 16.093], [4.408, 7.342, 23.393], [9.042, 3.75, 15.859], [2.64, 9.297, 17.952], [4.404, 2.089, 23.384], [4.456, 5.166, 17.983], [2.808, 10.167, 20.003], [-0.852, 0.796, 23.753], [2.668, 3.906, 18.457], [0.826, 10.386, 18.23], [0.747, 1.146, 19.765], [-0.848, 10.148, 20.211], [2.801, 7.842, 16.131], [4.272, 1.125, 14.585], [6.153, 6.046, 23.771], [7.905, 7.343, 23.392], [2.653, 3.235, 23.813], [2.657, 4.68, 22.287], [0.904, 0.84, 21.801], [7.528, 2.076, 17.688], [2.656, 6.045, 23.762], [1.062, 4.629, 17.735], [5.589, 9.5, 13.588], [4.702, 6.698, 16.304], [0.708, 8.834, 14.786], [6.448, 5.348, 15.349], [2.873, 5.07, 20.13], [3.905, 1.835, 12.713], [2.793, 5.191, 12.377], [-0.823, 1.066, 15.936], [8.25, 2.16, 15.985], [2.364, 2.308, 19.711], [7.433, 10.748, 15.013], [0.909, 7.542, 16.089], [0.004, 6.08, 15.557], [8.556, 3.106, 12.102], [6.115, 7.606, 19.994], [6.03, 4.945, 20.076], [8.336, 6.103, 16.204], [-0.916, 8.281, 16.677], [3.543, 9.306, 14.451], [7.656, 1.366, 12.755], [0.844, 3.994, 15.759]]}, "notes_on_the_results": {"known_limit": "Where our DFT code holds a lanthanide's 4f shell in the core, it uses pslibrary's PAW files with an added f projector. That projector was set by agreement with VASP, so a repeat in VASP isn't wholly independent. "}, "run_times": ["melt and quench of 2 cells with the learned potential PET-MAD, 64 runs (165 atoms): 2,099 to 6,058 s each on 4 vCPUs (AMD EPYC, Intel Xeon).", "r²SCAN relaxation in our DFT code, 128 runs (165 atoms): 140 to 911 s each on 16 vCPUs (AMD EPYC, Intel Xeon).", "HSE06 single point in our DFT code, 4 runs (165 atoms): 481 to 736 s each on 16 vCPUs (AMD EPYC)."]}